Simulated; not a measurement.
{"formula": "Hf2Cu", "space_group": "I4/mmm", "property": "relaxed structure and ground state", "method": {"name": "revPBE", "program": "dft", "in_general": "The crystal is relaxed with density functional theory in a plane-wave PAW code, using revPBE, a GGA functional, with spin. DFT starts from a learned potential's guess (PET-MAD or PET-OMat) where that lies near the starting structure, and from the starting structure too where the guess goes far. A few collinear magnetic orders are tried wherever a moment survives, and the relaxation keeps the starting symmetry unless such an order lowers it. All this is at 0 K, for perfectly ordered crystals, without zero-point energy, spin–orbit coupling, a Hubbard U or long-range dispersion forces."}, "structure": {"cell": {"a": 3.2, "c": 11.28}, "sites": [["Hf", "4e", 0, 0, 0.3432], ["Cu", "2a", 0, 0, 0]], "relaxed_in": "revPBE", "starting_structure": "a measured one from the Crystallography Open Database", "before_relaxation": {"space_group": "I4/mmm", "cell": {"a": 3.17, "c": 11.133}, "sites": [["Hf", "4e", 0, 0, 0.34], ["Cu", "2a", 0, 0, 0]]}}, "values": {"volume_Å3_per_atom": 19.25, "density_g_per_cm3": 12.09, "formation_energy_eV_per_atom": -0.158, "band_gap_eV": 0.0, "magnetic_order": "none"}, "measured": ["Measured at an unlisted temperature: a = 3.170 Å and c = 11.133 Å (Transactions of the Metallurgical Society of AIME 224, 195, 1962; COD 1524980). The relaxed volume is 3.2% larger. In the measured cell, the relaxed fractional coordinates put every atom within 0.04 Å of its measured place."], "notes_on_the_results": {"notes": ["Relaxed Hf₂Cu: space group I4/mmm, 3 atoms in the primitive cell, 19.25 Å³ per atom, 12.09 g/cm³", "Neighbours: Hf has 4 Cu at 2.87 Å and 9 Hf (4 at 3.09, 4 at 3.20 and 1 at 3.54 Å). Cu has 8 Hf at 2.87 Å and 4 Cu at 3.20 Å [distorted cuboctahedron].", "Formation energy: −0.158 eV per atom, from hcp Hf (space group P6_3/mmc) and fcc Cu (space group Fm-3m).", "Magnetism: no moments. No lower state came from starting with parallel spins.", "Band gap (revPBE): none, so it is a metal. The density of states at the Fermi level, averaged over about 0.1 eV, is 0.50 per eV per atom."]}, "run_times": {"this_calculation": ["revPBE single point, 4 runs (3 atoms): from 3 s (512 k-points, light settings) to 14 s (512 k-points, spin-polarised, light settings) on 4 vCPUs, summing to 27 s.", "revPBE relaxation, 2 runs (3 atoms): 22 s (800 k-points, 6 steps) and 30 s (3,888 k-points, 5 steps) on 4 vCPUs.", "revPBE single point with band energies (3 atoms, 800 k-points, bands at 346 k-points): 14 s on 4 vCPUs (Intel Xeon).", "Together these used 6.2 vCPU-minutes."]}}